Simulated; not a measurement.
{"material": "amorphous SiO₂/largely crystalline HfO₂ with an oxide layer of 75% Dy and 25% Sc", "family": "dipole layers between amorphous silica and largely crystalline hafnia", "design": {"dopant": "Sc", "codopant": "Dy", "share": 75}, "added_cations_1e14_per_cm2": {"Dy": 5.44, "Sc": 1.81}, "method": "Learned potentials made this structure. NEP89 quenched the two films, and PET-MAD relaxed them, and then, with every mass set to 25 u, melted the middle of the stack at 5000 K, held it at 3200 K for 4.5 ps, cooled it to 1400 K in 9 ps and then to 100 K, and relaxed it. r²SCAN in our DFT code at 500 eV (PAW, Γ point, dipole correction) then relaxed it for up to 12 steps, towards 0.12 eV/Å. Atoms tagged 0 stayed where the potentials put them, and those tagged 2 moved as one body. The undoped stacks' and crystalline oxides' values were calculated beforehand in our DFT code, with the same PAW files. A threshold shift is the vacuum step of a blank, which is the same stack with a layer of HfO₂, less this stack's. The learned potential is poor for open 4f shells, so it melted Y in place of Dy, and only the DFT relaxation tells the two apart. There Dy is trivalent, with its 4f electrons held in the core, so their levels are left out of the gap.", "check_against_measurements": "This method missed its check: for six elements, differences between mean shifts were 0.32 V off, where 0.25 was allowed and predicting no change gives 0.44. That supports a large change's direction, and not its size. The other quantities are unchecked. Measured with Dy alone, in other stacks: about −0.25 V from a 1 nm cap, of which an unknown share reached the interface (Van Elshocht et al., Journal of Vacuum Science and Technology B 27, 209, 2009). Measured with Sc alone, in other stacks: −0.05 V for a whole film of its oxide, with fixed charge taken out (Adachi et al., ECS Transactions 11(4), 157, 2007).", "limits": "There is no silicon channel, gate metal or fixed charge, and the layer was put at the interface by hand. The potentials have no explicit long-range electrostatics. PET-MAD's energies favour large dipoles more than r²SCAN's do, so it probably exaggerates differences between layers. The slab's free faces can set its gap. The melt's height is fixed by an assumed volume for each oxide, which the added thickness mostly repeats.", "note": "This is one small glass. Its step scatters from glass to glass by 0.6 to 1.2 V, depending on the layer, so only the mean of many is a prediction. A state's shares are as our DFT code divides it among the atoms, and another division would give other shares.", "caution": "Some of these results are doubtful; see the notes after them.", "zero_of_the_shifts": "The blank only adds HfO₂ to HfO₂, which should shift nothing, yet its vacuum step lies 0.26 ± 0.05 V from that of the stack with no layer, for an unknown cause. So the zero of these shifts is unsure by about that much, and those from the blank were mostly more negative than the measured ones.", "threshold_shift_of_all_cells_V": {"mean": -0.432, "standard_error": 0.078, "cells": 127, "mean_from_the_stack_with_no_layer": -0.169}, "r2SCAN": {"vacuum_step_hafnia_less_silica_eV": -1.876, "slab_gap_eV": 4.1, "highest_filled_state_shares": {"O": 0.95, "Si": 0.04, "Hf": 0.0, "Dy": 0.01, "Sc": 0.0}, "lowest_empty_state_shares": {"O": 0.4, "Si": 0.0, "Hf": 0.6, "Dy": 0.0, "Sc": 0.01}, "threshold_shift_V": 0.773, "largest_force_left_eV_per_angstrom": 0.105, "dopants": {"Dy": {"effective_coordination_number": 4.64, "oxygen_bond_angstrom": 2.223, "share_of_its_oxygens_on_Si": 0.58, "share_of_its_oxygens_on_Hf": 0.54}, "Sc": {"effective_coordination_number": 4.98, "oxygen_bond_angstrom": 2.082, "share_of_its_oxygens_on_Si": 0.0, "share_of_its_oxygens_on_Hf": 0.78}}, "Si_O_Si_bridges": 41, "oxygens_on_one_Si": 14, "O_O_bonds": 0}, "structure_from_the_learned_potentials": {"cell_angstrom": [10.5, 10.5, 29.0], "elements": "O Si O Si O O Si Si O Si O Si O O O O Si O O O O Si Si O O O Si O O O O O Si O O O O Si O O O O Si O O Si Si Si O O O Si O O Si O O O O O O Si Si O O O O O Si Si Si Si O O O O O Hf O Hf O Hf O O O O Hf O O O Hf O O O Hf Hf O O O O O Hf O O O Hf O O O O O Hf Hf Hf Hf Hf Hf O O Hf O O O O Hf Hf O Hf O O Hf O Hf O O O O Hf Hf Hf O O O O Dy Sc O O O Dy O O O Sc O Dy O Dy Dy Dy O O O O", "tags": "11000111100000111010100001100110101010001001010000001100100111111111110012121112111122121221121111122122122212211212212221221212222211112212121111111111111111111111", "positions_angstrom": [[3.832, 8.036, 12.983], [6.335, 2.502, 11.128], [5.775, 4.204, 5.541], [0.482, 7.724, 6.184], [7.397, 4.171, 7.55], [2.761, 3.618, 9.911], [5.77, 10.183, 11.053], [2.215, 0.258, 13.552], [5.877, 3.816, 11.953], [7.151, 4.893, 6.104], [1.87, 5.605, 8.419], [2.647, 4.184, 8.43], [4.549, 8.046, 6.442], [10.038, 4.964, 7.415], [6.766, 2.742, 9.592], [7.582, 5.319, 10.171], [6.438, 6.416, 9.786], [0.224, 9.252, 5.64], [7.405, 7.745, 9.827], [6.677, 8.81, 7.555], [5.317, 1.262, 11.248], [1.114, 0.074, 6.092], [10.056, 5.0, 5.784], [2.691, 8.866, 8.345], [0.391, 0.531, 7.46], [1.653, 6.664, 13.084], [2.529, 5.49, 13.835], [0.072, 7.45, 7.759], [1.223, 1.496, 5.311], [10.135, 6.008, 9.935], [10.251, 1.867, 12.207], [8.544, 4.627, 5.28], [2.946, 9.252, 9.899], [0.797, 4.043, 5.304], [1.522, 4.342, 14.348], [3.434, 2.932, 5.595], [6.938, 10.231, 9.882], [5.918, 7.465, 7.073], [4.088, 4.281, 7.694], [10.306, 6.548, 5.302], [3.713, 5.51, 17.704], [8.363, 1.619, 7.645], [0.286, 5.98, 8.44], [9.53, 3.618, 10.409], [2.669, 10.062, 6.145], [5.187, 5.302, 12.262], [9.507, 0.617, 8.268], [7.537, 9.067, 8.9], [5.611, 6.534, 8.365], [2.092, 7.518, 6.132], [8.942, 9.605, 8.372], [4.738, 3.371, 6.498], [7.792, 1.915, 11.688], [9.785, 1.163, 9.806], [7.131, 2.637, 8.035], [1.788, 3.089, 7.557], [9.052, 5.229, 12.454], [5.706, 2.26, 7.268], [6.842, 6.506, 6.136], [5.991, 6.19, 13.374], [4.526, 9.376, 10.378], [9.229, 2.156, 10.986], [4.44, 6.118, 16.323], [5.263, 6.16, 10.872], [3.683, 4.991, 12.79], [2.287, 8.054, 10.81], [0.743, 0.746, 14.255], [2.205, 0.14, 10.075], [2.347, 7.996, 12.428], [9.065, 5.145, 10.82], [1.808, 2.898, 5.92], [3.081, 8.616, 6.78], [7.469, 7.835, 18.111], [2.099, 8.961, 23.716], [9.08, 5.786, 20.006], [5.599, 8.959, 23.712], [3.52, 10.399, 14.489], [0.467, 6.387, 19.488], [4.045, 10.469, 17.976], [3.85, 2.562, 23.278], [4.044, 2.638, 17.71], [3.99, 1.442, 19.481], [10.486, 2.683, 16.626], [5.27, 7.728, 19.314], [3.852, 4.031, 21.887], [7.351, 4.03, 21.896], [5.88, 3.516, 17.441], [2.108, 6.518, 23.661], [2.268, 7.648, 19.348], [0.349, 4.034, 21.9], [7.348, 2.557, 23.283], [1.555, 9.364, 12.938], [5.792, 2.545, 19.384], [9.098, 6.517, 23.668], [3.819, 6.35, 19.613], [0.276, 1.584, 19.714], [0.341, 5.056, 17.979], [9.091, 0.258, 20.172], [2.1, 5.251, 20.086], [2.103, 3.71, 23.708], [7.353, 1.305, 21.697], [4.111, 0.942, 16.145], [3.857, 6.559, 21.702], [0.341, 1.308, 21.702], [10.435, 8.007, 18.291], [5.602, 5.148, 22.184], [0.347, 9.28, 21.902], [7.352, 6.558, 21.706], [8.45, 1.725, 14.45], [3.848, 9.279, 21.896], [9.097, 3.708, 23.716], [9.137, 3.987, 17.596], [0.614, 0.722, 16.28], [3.85, 7.81, 23.289], [1.573, 9.301, 18.492], [0.349, 7.813, 23.296], [9.099, 5.149, 22.192], [2.131, 0.058, 20.034], [5.6, 1.265, 23.648], [7.349, 7.81, 23.292], [3.848, 1.304, 21.696], [9.246, 2.791, 19.357], [7.351, 9.277, 21.898], [5.6, 6.515, 23.662], [5.775, 9.138, 17.951], [0.348, 2.561, 23.286], [5.542, 5.29, 20.076], [5.6, 10.393, 22.179], [0.351, 6.56, 21.71], [9.097, 8.96, 23.72], [2.098, 10.396, 22.185], [5.596, 3.707, 23.709], [7.165, 6.396, 19.499], [6.383, 9.645, 12.472], [8.2, 7.815, 15.172], [7.641, 2.442, 17.466], [2.097, 1.269, 23.653], [9.097, 10.397, 22.186], [7.462, 1.283, 19.485], [2.102, 5.15, 22.186], [5.669, 0.065, 19.971], [9.095, 1.266, 23.659], [2.013, 2.493, 19.201], [5.687, 2.167, 15.86], [9.228, 0.103, 13.518], [8.883, 8.55, 16.894], [5.621, 5.04, 16.068], [3.272, 6.049, 15.196], [1.824, 9.644, 16.6], [5.375, 8.61, 14.181], [2.326, 1.848, 16.07], [0.174, 0.297, 18.209], [7.364, 4.927, 18.125], [7.396, 0.999, 16.063], [9.276, 10.239, 15.808], [7.896, 5.911, 14.308], [7.387, 10.423, 17.934], [1.776, 1.99, 10.804], [2.093, 3.689, 17.332], [10.166, 3.273, 14.269], [5.832, 10.053, 15.935], [8.904, 4.515, 15.605], [2.62, 1.469, 12.632], [4.965, 7.653, 16.463]]}, "structure_after_r2SCAN": {"cell_angstrom": [10.5, 10.5, 29.0], "elements": "O Si O Si O O Si Si O Si O Si O O O O Si O O O O Si Si O O O Si O O O O O Si O O O O Si O O O O Si O O Si Si Si O O O Si O O Si O O O O O O Si Si O O O O O Si Si Si Si O O O O O Hf O Hf O Hf O O O O Hf O O O Hf O O O Hf Hf O O O O O Hf O O O Hf O O O O O Hf Hf Hf Hf Hf Hf O O Hf O O O O Hf Hf O Hf O O Hf O Hf O O O O Hf Hf Hf O O O O Dy Sc O O O Dy O O O Sc O Dy O Dy Dy Dy O O O O", "tags": "11000111100000111010100001100110101010001001010000001100100111111111110012121112111122121221121111122122122212211212212221221212222211112212121111111111111111111111", "positions_angstrom": [[3.956, 7.894, 12.899], [6.421, 2.492, 11.138], [5.775, 4.204, 5.541], [0.482, 7.724, 6.184], [7.397, 4.171, 7.55], [2.778, 3.612, 9.9], [5.766, 10.184, 11.008], [2.509, 0.214, 13.322], [6.003, 3.814, 11.964], [7.151, 4.893, 6.104], [1.87, 5.605, 8.419], [2.647, 4.184, 8.43], [4.549, 8.046, 6.442], [10.038, 4.964, 7.415], [6.773, 2.744, 9.587], [7.617, 5.335, 10.172], [6.463, 6.41, 9.769], [0.224, 9.252, 5.64], [7.413, 7.752, 9.832], [6.677, 8.81, 7.555], [5.407, 1.263, 11.288], [1.114, 0.074, 6.092], [10.056, 5.0, 5.784], [2.691, 8.866, 8.345], [0.391, 0.531, 7.46], [1.773, 6.574, 13.158], [2.714, 5.416, 13.86], [0.072, 7.45, 7.759], [1.223, 1.496, 5.311], [10.161, 6.031, 9.945], [10.418, 1.944, 12.073], [8.544, 4.627, 5.28], [2.895, 9.168, 9.912], [0.797, 4.043, 5.304], [1.809, 4.244, 14.508], [3.434, 2.932, 5.595], [6.898, 10.25, 9.811], [5.918, 7.465, 7.073], [4.088, 4.281, 7.694], [10.306, 6.548, 5.302], [4.265, 5.156, 17.464], [8.363, 1.619, 7.645], [0.286, 5.98, 8.44], [9.54, 3.624, 10.264], [2.669, 10.062, 6.145], [5.286, 5.285, 12.227], [9.507, 0.617, 8.268], [7.537, 9.067, 8.9], [5.611, 6.534, 8.365], [2.092, 7.518, 6.132], [8.942, 9.605, 8.372], [4.738, 3.371, 6.498], [7.895, 1.944, 11.662], [9.812, 1.144, 9.79], [7.131, 2.637, 8.035], [1.788, 3.089, 7.557], [9.151, 5.095, 12.426], [5.706, 2.26, 7.268], [6.842, 6.506, 6.136], [6.126, 6.203, 13.286], [4.458, 9.444, 10.374], [9.298, 2.196, 10.926], [4.867, 5.931, 16.114], [5.286, 6.126, 10.836], [3.802, 4.918, 12.762], [2.349, 7.887, 10.79], [1.072, 0.811, 14.014], [1.981, -0.062, 10.138], [2.462, 7.869, 12.407], [9.104, 5.119, 10.794], [1.808, 2.898, 5.92], [3.081, 8.616, 6.78], [7.859, 7.664, 17.987], [2.48, 8.674, 23.407], [9.471, 5.472, 19.666], [5.98, 8.672, 23.403], [3.844, 10.341, 14.194], [0.859, 6.162, 19.18], [4.334, 10.243, 17.719], [4.231, 2.274, 22.969], [4.395, 2.418, 17.416], [4.301, 1.224, 19.168], [10.811, 2.482, 16.441], [5.651, 7.477, 19.103], [4.233, 3.744, 21.578], [7.732, 3.743, 21.587], [6.222, 3.321, 17.191], [2.489, 6.231, 23.351], [2.693, 7.374, 18.936], [0.73, 3.747, 21.59], [7.729, 2.27, 22.974], [1.724, 9.298, 12.88], [6.138, 2.255, 19.095], [9.479, 6.23, 23.358], [4.216, 6.09, 19.329], [0.661, 1.299, 19.414], [0.735, 4.85, 17.686], [9.459, -0.029, 19.867], [2.483, 5.011, 19.786], [2.484, 3.423, 23.399], [7.734, 1.018, 21.387], [4.483, 0.772, 15.889], [4.238, 6.272, 21.393], [0.722, 1.021, 21.392], [10.83, 7.793, 18.028], [5.983, 4.861, 21.875], [0.728, 8.992, 21.593], [7.733, 6.27, 21.396], [8.811, 1.562, 14.246], [4.228, 8.992, 21.586], [9.478, 3.421, 23.407], [9.491, 3.796, 17.445], [0.961, 0.546, 16.027], [4.231, 7.523, 22.98], [1.998, 9.053, 18.132], [0.73, 7.526, 22.986], [9.48, 4.862, 21.883], [2.471, -0.211, 19.736], [5.981, 0.978, 23.339], [7.73, 7.522, 22.983], [4.229, 1.017, 21.387], [9.602, 2.507, 19.13], [7.732, 8.99, 21.589], [5.981, 6.228, 23.352], [6.157, 8.944, 17.787], [0.728, 2.274, 22.977], [5.924, 5.012, 19.794], [5.981, 10.106, 21.87], [0.732, 6.273, 21.401], [9.478, 8.673, 23.411], [2.478, 10.109, 21.876], [5.977, 3.42, 23.4], [7.53, 6.167, 19.245], [6.426, 9.544, 12.339], [8.422, 7.595, 15.163], [7.986, 2.227, 17.233], [2.478, 0.982, 23.344], [9.478, 10.11, 21.877], [7.865, 1.033, 19.166], [2.483, 4.863, 21.877], [6.092, -0.249, 19.615], [9.476, 0.979, 23.35], [2.378, 2.237, 18.89], [6.053, 2.018, 15.588], [9.711, -0.041, 13.289], [9.227, 8.461, 16.748], [6.07, 4.9, 15.72], [3.582, 5.985, 15.13], [2.161, 9.442, 16.242], [5.59, 8.446, 14.002], [2.668, 1.642, 15.837], [0.532, 0.012, 17.916], [7.682, 4.72, 17.859], [7.741, 0.816, 15.774], [9.688, 10.03, 15.457], [7.965, 5.711, 14.35], [7.862, 10.164, 17.591], [1.793, 1.914, 10.64], [2.434, 3.51, 16.958], [10.4, 3.179, 14.124], [6.121, 9.897, 15.736], [9.166, 4.317, 15.492], [2.86, 1.392, 12.345], [5.349, 7.458, 16.336]]}, "notes_on_the_results": {"known_limit": "Where our DFT code holds a lanthanide's 4f shell in the core, it uses pslibrary's PAW files with an added f projector. That projector was set by agreement with VASP, so a repeat in VASP isn't wholly independent. "}, "run_times": ["melt and quench of 2 cells with the learned potential PET-MAD, 64 runs (164 atoms): 2,870 to 5,125 s each on 4 vCPUs (AMD EPYC).", "r²SCAN relaxation in our DFT code, 128 runs (164 atoms): 122 to 1,159 s each on 16 vCPUs (AMD EPYC, Intel Xeon).", "HSE06 single point in our DFT code, 4 runs (164 atoms): 461 to 818 s each on 16 vCPUs (AMD EPYC, Intel Xeon)."]}